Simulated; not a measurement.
{"formula": "Ti4Ni2In5", "space_group": "P2/m", "property": "magnetic ground state among collinear orders", "method": {"name": "r²SCAN", "program": "dft", "known_error": "On metals with no moment on V to Ni or in an f shell in our tests, it told rightly whether a magnet has a net moment or is an antiferromagnet in 4 of 7, gave moments to 7 of 18 that have no magnetic order, and made weak magnets' moments several times too large. Its competing phases and elements may have used any of our builds. Put on one zero, their energies agreed within 0.13 meV per atom in nine of ten, but about one magnetic run in fifty ended in another state."}, "notes": ["The moments are spins alone, and a site's is that within a sphere whose radius is about 0.4 of its atom's shortest bond.", "A label such as Ti1 counts that element's sites, in the structure's order.", "The polarisation is averaged over about 0.1 eV.", "Moments that are too large can reverse the polarisation's sign, as they do in iron.", "In our tests r²SCAN made most magnetic metals' net moments too large, a few by over half. A weak moment can be several times too large, and even a large one may not be real."], "caution": "Some of these results are doubtful; see the notes after them.", "structure": {"cell": {"a": 7.276, "b": 3.08, "c": 8.872, "beta": 94.72}, "sites": [["Ti", "2m", 0.302, 0, 0.562], ["Ti", "2m", 0.307, 0, 0.1557], ["Ni", "2n", 0.4251, 0.5, 0.372], ["In", "1b", 0, 0.5, 0], ["In", "2n", 0.0397, 0.5, 0.3361], ["In", "2n", 0.3504, 0.5, 0.8583]], "relaxed_in": "r²SCAN", "starting_structure": "a calculated one, made by putting other elements into a structure from the Materials Project or the Crystallography Open Database and relaxing it with the learned potential PET-OMat"}, "values": {"magnetic_order": "ferrimagnetic", "kind_of_order_is_decided_in_this_method": true, "net_moment_μB_per_formula_unit": 0.52, "magnetisation_T": 0.03, "site_moments_μB": {"Ti1": [0.3, 0.04], "Ti2": [0.46, -0.46], "Ni": [0.21, -0.12]}, "spin_polarisation_at_fermi_level_percent": 1, "list_of_orders": [{"order": "the ground state's order (spins opposed in none of the Ti1–Ti2 pairs at 3.62 Å, all at 3.63 Å, all of the Ti2–Ti2 pairs at 4.08 Å and all of the Ni–Ti2 pairs at 4.74 Å)", "energy_meV_per_magnetic_atom": -10.3}, {"order": "spins opposed in none of the Ni–Ni pairs at 2.44 Å, all of the Ti2–Ti2 pairs at 4.08 Å and none of the Ni–Ti2 pairs at 4.74 Å (0.4 μB on only half of the Ti)", "energy_meV_per_magnetic_atom": -8.4}, {"order": "spins opposed in none of the Ti2–Ti2 pairs at 4.08 Å and all of the Ni–Ti2 pairs at 4.74 Å (0.4 μB on only half of the Ti)", "energy_meV_per_magnetic_atom": -7.0}, {"order": "spins opposed in all of the Ni–Ni pairs at 2.44 Å, all of the Ti2–Ti2 pairs at 4.08 Å and all of the Ni–Ti2 pairs at 4.74 Å (0.5 μB on only half of the Ti)", "energy_meV_per_magnetic_atom": -6.8}, {"order": "parallel spins (0.3 μB on only half of the Ti)", "energy_meV_per_magnetic_atom": 0}]}, "ground_state": {"method": "r²SCAN", "program": "dft", "energy_above_hull_meV_per_atom": 19}, "notes_on_the_results": {"notes": ["By their coarse meshes of k-points, the list's energies can be several meV off.", "Spins are parallel out to 3.61 Å, and opposed in all of the Ti1–Ti2 pairs at 3.63 Å and in all of the Ti2–Ti2 pairs at 4.10 Å.", "This is the lowest state found from 32 collinear starts. The list's distances and energies, per magnetic atom, are from rougher runs with fewer k-points, on the structure relaxed from parallel spins. With the two compared states relaxed and with the full k-points, this state lies 12.1 meV per magnetic atom below parallel spins. The list leaves out further states, from −6.9 up. The atoms that count as magnetic here are 3/4 of the Ti.", "In its magnetic order, a distortion shifts atoms by up to 0.02 Å, which is averaged out in the structure that is given."]}}